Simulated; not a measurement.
{"material": "amorphous Ta₅₀Bi₃₀Ti₂₀ oxide", "nominal_atomic_percent": {"Bi": 9.68, "O": 67.74, "Ta": 16.13, "Ti": 6.45}, "how_its_cells_were_made": "The learned potential PET-MAD-S 1.6 cooled 6 melts of about 101 atoms (starting temperature 4400 to 4500 K) at 96 to 99 K/ps, with its pressure corrected to DFT's, to 45% of their starting temperature, and then to 300 K in a few ps. VASP, in r²SCAN+rVV10 without spin, then relaxed each glass's atoms and volume at 0 K. Springs kept the hot anions from pairing. So fast a quench leaves more disorder than a real glass has, and the composition may really crystallise or unmix.", "cell": "Number 3 of 6. One cell's values scatter about the glass's.", "atoms_in_the_cell": {"Bi": 9, "O": 68, "Ta": 17, "Ti": 6}, "structure": {"method": "A learned potential's quench, last relaxed in r²SCAN+rVV10 by our DFT code.", "cubic_cell_side_angstrom": 11.224, "positions_angstrom": {"Bi": [[5.8, 3.11, 6.34], [9.47, 6.06, 7.34], [6.3, 10.02, 10.45], [7.82, 3.66, 9.36], [6.02, 6.9, 8.8], [0.17, 3.12, 6.91], [8.88, 9.99, 2.32], [2.39, 8.97, 5.13], [9.81, 2.39, 1.79]], "O": [[3.75, 4.73, 5.71], [5.79, 4.84, 1.25], [8.84, 10.63, 6.21], [4.79, 1.03, 7.0], [9.97, 0.16, 0.8], [9.84, 4.73, 9.24], [8.31, 10.8, 9.73], [2.05, 8.57, 0.24], [0.53, 9.93, 6.42], [2.5, 6.66, 4.43], [1.74, 0.88, 7.3], [10.33, 10.31, 8.61], [4.29, 9.48, 0.09], [1.96, 2.75, 5.68], [8.03, 0.47, 3.32], [4.82, 8.99, 8.85], [8.02, 6.24, 5.39], [10.24, 10.76, 4.08], [0.44, 6.41, 10.6], [9.4, 2.18, 10.11], [1.33, 4.33, 3.73], [10.8, 4.11, 0.98], [6.77, 10.44, 1.54], [5.3, 0.7, 10.25], [0.09, 7.93, 4.58], [6.96, 7.37, 2.56], [6.73, 3.97, 4.7], [4.21, 10.98, 2.29], [6.24, 8.68, 5.87], [4.03, 8.65, 3.53], [9.14, 6.71, 0.76], [10.06, 5.61, 3.91], [7.49, 1.74, 5.95], [5.28, 4.68, 9.45], [1.78, 10.05, 2.36], [6.8, 10.6, 7.76], [5.83, 11.08, 4.63], [9.44, 8.4, 6.86], [2.53, 5.04, 8.29], [2.5, 0.87, 0.57], [3.63, 10.28, 6.35], [3.08, 7.61, 6.77], [0.46, 1.6, 2.46], [3.6, 7.2, 1.62], [0.57, 0.67, 9.68], [0.95, 6.6, 2.08], [2.85, 10.83, 9.34], [2.45, 0.35, 4.38], [8.14, 4.6, 11.16], [7.56, 5.45, 8.08], [0.77, 5.59, 6.06], [3.41, 6.84, 9.97], [8.57, 8.74, 4.21], [5.87, 2.07, 2.22], [6.52, 7.01, 10.89], [1.56, 8.83, 8.71], [3.06, 2.65, 9.11], [3.15, 2.43, 2.69], [4.31, 2.35, 4.97], [7.74, 8.29, 8.77], [9.34, 2.72, 3.96], [3.99, 4.73, 3.03], [2.61, 4.94, 0.25], [10.45, 1.52, 6.08], [5.41, 6.56, 4.48], [9.51, 4.17, 6.22], [8.1, 4.81, 2.56], [4.17, 2.94, 0.05]], "Ta": [[5.57, 10.45, 6.37], [8.93, 0.98, 5.09], [7.26, 6.08, 1.14], [10.23, 9.29, 5.37], [9.95, 0.44, 10.18], [10.14, 5.41, 11.07], [3.52, 4.41, 9.88], [8.5, 4.42, 4.33], [7.04, 7.55, 4.54], [2.56, 5.84, 6.59], [3.09, 1.11, 5.98], [1.02, 10.6, 8.27], [3.37, 9.22, 1.77], [2.11, 0.8, 2.45], [3.52, 1.18, 10.23], [3.18, 8.69, 9.76], [0.58, 6.06, 3.85]], "Ti": [[5.96, 0.33, 2.77], [4.75, 3.43, 1.72], [4.02, 6.61, 3.37], [2.97, 3.63, 4.19], [8.48, 9.72, 8.01], [1.93, 6.64, 0.49]]}}, "density": {"method": "The volume that VASP's r²SCAN+rVV10 gave after the learned potential's quench.", "known_error": "It was 4% from the measured density (root mean square) in 45 oxide glasses and dense films.", "g_per_cm3": 7.44}, "thermal_conductivity": {"method": "Calculated by the harmonic theory of Allen and Feldman, in r²SCAN+rVV10 without spin, by our plane-wave PAW DFT code. That relaxed the cell's atoms again at its volume, to 0.003 eV/Å, and found its force constants by perturbation theory, at 500 eV and Γ. They were interpolated to 4×4×4 wavevectors, with the long-ranged forces of the Born charges. A mode's diffusivity sums its couplings to the others by the heat flux, and we gave that sum's delta function a Gaussian's standard deviation of 1 meV, which is four spacings of the lower half of the modes. The modes have Bose–Einstein statistics, and the structure is frozen at every temperature. Anharmonicity, the long free paths of sound waves, any electrons' heat and a film's interfaces are left out.", "known_error": "It usually reads low, and it failed its check on films. For about 55 bulk oxide glasses at room temperature, it gave a median 0.8 of the measured value, and 0.65 to 1.1 for eight in ten. About a quarter of those were measured as diffusivities, which we multiplied by our own heat capacities. For 19 oxide and nitride films the median was 0.8 too, but that range was 0.5 to 1.6, and it predicted the changes between one laboratory's films no better than assuming none. In–Zn and In–Ga–Zn oxides read 0.45 to 0.75, and no oxide of Hf or Zr could be checked. Other temperatures are nearly unchecked, and the cold values can be much lower still, as Si₃N₄'s was at 100 K.", "cautions": ["Some of these results are doubtful; see the notes after them."], "at_300_k_w_per_m_k": 0.655, "along_x_y_and_z_at_300_k_w_per_m_k": [0.629, 0.683, 0.653], "by_temperature_w_per_m_k": {"100 K": 0.338, "150 K": 0.457, "200 K": 0.545, "250 K": 0.609, "300 K": 0.655, "400 K": 0.715, "500 K": 0.749, "600 K": 0.77}, "notes_on_the_results": {"cautions": ["In this cell, some interpolated modes away from Γ are imaginary, and are left out."]}}, "dielectric_response": {"method": "Perturbation theory in r²SCAN+rVV10 by our DFT code, on a shifted 2×2×2 mesh, with the ions' part from the harmonic modes at Γ. One soft mode can dominate that part in a cell.", "known_error": "These weren't themselves checked against measurements. In 356 oxide cells both constants were a median 2% above those of a method in VASP, whose static constant erred by about 25% against measured oxides. That one was 1.6 to 1.8 times too high for five of nine films with much La or Zr, and only 0.4 to 0.6 of the four highest measured constants, those of Nb₂O₅, SrTa₂O₆, LaLuO₃ and a bismuth borate.", "electronic_dielectric_constant": 4.73, "static_dielectric_constant": 25.6, "mean_born_charges_e": {"Bi": 4.4, "O": -2.57, "Ta": 6.1, "Ti": 5.21}}, "run_times": ["r²SCAN+rVV10 relaxation, perturbation theory with a field and Allen–Feldman sums in our DFT code (100 atoms): 846 s on 16 vCPUs (AMD EPYC)."]}